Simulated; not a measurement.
{"series": "Loss of F from GeFZ3 as a radical, in the gas", "what_changes": "the ligand Z, which stays", "about": "These values are gathered from the members' own records, and the series may have further members that aren't given here. A pair of members is compared in the methods that have both. The methods disagree on it if two put it in opposite orders, each by more than any stated margin, and it's otherwise too close to tell if one is within that margin. Signs are counted likewise. A percentage is null where the mean size is within the margin. Agreement between methods doesn't show that they're right.", "quantities": [{"quantity": "the reaction's enthalpy at 298 K, in kJ/mol", "methods_and_checks": ["Single points, in Gaussian bases, on PBE0-D3(BJ) structures, with shared vibrational and spin–orbit terms. CCSD(T) is in a triple-zeta basis, with MP2's correction to quadruple zeta. A member may never have been made. The check that follows covers only the members that are marked as within it. On 36 measured main-group bond enthalpies (nearly all to H, halogens or alkyls, and none of them to Ga or In), ωB97M-V is off by a mean of 10 kJ/mol (3.1%), and passes the marks that were set beforehand."], "members": [{"member": "GeH3F (Z = H)", "note": "It's within the check.", "ωB97M-V": 518.7, "PBE0-D3(BJ)": 507.3, "r²SCAN-D4": 513.7, "ωB97M(2)": 523.0, "CCSD(T)": 520.2}, {"member": "GeMe3F (Z = Me)", "note": "It's within the check.", "ωB97M-V": 559.3, "PBE0-D3(BJ)": 545.0, "r²SCAN-D4": 553.9, "ωB97M(2)": 562.6, "CCSD(T)": 560.9}, {"member": "GeF4 (Z = F)", "note": "It's within the check.", "ωB97M-V": 507.8, "PBE0-D3(BJ)": 498.4, "r²SCAN-D4": 505.4, "ωB97M(2)": 516.2, "CCSD(T)": 526.0}, {"member": "GeFCl3 (Z = Cl)", "note": "It's within the check.", "ωB97M-V": 493.7, "PBE0-D3(BJ)": 478.9, "r²SCAN-D4": 487.0, "ωB97M(2)": 503.2, "CCSD(T)": 503.8}, {"member": "GeF(OH)3 (Z = OH, hydroxo)", "note": "It's within the check.", "ωB97M-V": 530.0, "PBE0-D3(BJ)": 517.6, "r²SCAN-D4": 521.8, "ωB97M(2)": 536.5, "CCSD(T)": 542.8}], "agreement": {"margin": 4.0, "all methods": {"on_each_member's_sign": {"agree": 5, "disagree": 0}, "on_each_pair's_order": {"agree": 9, "disagree": 1}}, "PBE0-D3(BJ) against ωB97M-V": {"on_each_member's_sign": {"agree": 5, "disagree": 0}, "on_each_pair's_order": {"agree": 10, "disagree": 0}, "mean_difference": -12.5, "mean_absolute_difference_as_percent_of_the_mean_size": 2.4, "mean_absolute_difference_in_changes_between_members_as_percent_of_their_mean_size": 8.9}, "r²SCAN-D4 against ωB97M-V": {"on_each_member's_sign": {"agree": 5, "disagree": 0}, "on_each_pair's_order": {"agree": 10, "disagree": 0}, "mean_difference": -5.54, "mean_absolute_difference_as_percent_of_the_mean_size": 1.1, "mean_absolute_difference_in_changes_between_members_as_percent_of_their_mean_size": 8.7}, "ωB97M(2) against ωB97M-V": {"on_each_member's_sign": {"agree": 5, "disagree": 0}, "on_each_pair's_order": {"agree": 10, "disagree": 0}, "mean_difference": 6.4, "mean_absolute_difference_as_percent_of_the_mean_size": 1.2, "mean_absolute_difference_in_changes_between_members_as_percent_of_their_mean_size": 10.8}, "CCSD(T) against ωB97M-V": {"on_each_member's_sign": {"agree": 5, "disagree": 0}, "on_each_pair's_order": {"agree": 9, "disagree": 1}, "mean_difference": 8.84, "mean_absolute_difference_as_percent_of_the_mean_size": 1.7, "mean_absolute_difference_in_changes_between_members_as_percent_of_their_mean_size": 29.1}}}, {"quantity": "the length of the bond that breaks, in Å", "methods_and_checks": ["Relaxed in PBE0-D3(BJ), in the DFT code. On 33 measured gas-phase bond lengths, PBE0-D3(BJ) is off by a mean of 0.009 Å (0.5%), and passes the marks that were set beforehand."], "members": [{"member": "GeH3F (Z = H)", "PBE0-D3(BJ)": 1.739}, {"member": "GeMe3F (Z = Me)", "PBE0-D3(BJ)": 1.757}, {"member": "GeF4 (Z = F)", "PBE0-D3(BJ)": 1.686}, {"member": "GeFCl3 (Z = Cl)", "PBE0-D3(BJ)": 1.706}, {"member": "GeF(OH)3 (Z = OH, hydroxo)", "PBE0-D3(BJ)": 1.724}]}]}